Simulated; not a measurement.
{"formula": "SrCaZnBi2", "space_group": "Cmc2_1", "property": "spontaneous polarisation and its reversal", "method": {"name": "r²SCAN+rVV10, with a search for a non-polar structure from which the Berry phase could be followed, at 0 K", "program": "The DFT code, with our own scripts for that search", "known_error": "In our tests on eight crystals a second program repeated the reference's energy within about 4 meV per atom, but those references all had sound paths to their crystals, and lay less than 200 meV per atom above them."}, "notes": ["The reference was relaxed with its symmetry held, and is given with its own axes, origin and order of sites.", "References were sought only in the crystal's primitive cell. An antipolar order that needs a larger cell wasn't tried, and could lie far lower, even below the crystal.", "The values leave out spin–orbit coupling.", "The remaining notes are on the crystal's structure and ground state.", "Without spin–orbit coupling, the gap in r²SCAN+rVV10 of a compound of Pb, Bi or Po can be far wider than the real one, as it is in PbTe and Bi₂Te₃.", "With spin–orbit coupling a gap in r²SCAN+rVV10 is usually too narrow, so it needn't be nearer the real one than the gap without."], "caution": "Some of these results are doubtful; see the notes after them.", "values": {"spontaneous_polarisation_μC_per_cm2": null, "switching_barrier_upper_bound_meV_per_atom": null, "polar_well_depth_upper_bound_meV_per_atom": 38.7, "ideal_switching_field_upper_bound_MV_per_cm": null, "reference_energy_above_the_crystal_meV_per_atom": 38.7, "reference_structure": {"space_group": "Cmcm", "cell": {"a": 4.717, "b": 17.836, "c": 7.326}, "sites": [["Sr", "4c", 0, 0.2013, 0.25], ["Ca", "4a", 0, 0, 0], ["Zn", "4c", 0, 0.4139, 0.25], ["Bi", "4c", 0, 0.568, 0.25], ["Bi", "4c", 0, 0.835, 0.25]]}}, "structure": {"cell": {"a": 4.693, "b": 17.901, "c": 7.327}, "sites": [["Sr", "4a", 0, 0.2024, 0], ["Ca", "4a", 0, 0.0142, 0.2841], ["Zn", "4a", 0, 0.4105, 0.124], ["Bi", "4a", 0, 0.1637, 0.5214], ["Bi", "4a", 0, 0.4341, 0.5093]], "relaxed_in": "r²SCAN+rVV10", "starting_structure": "a calculated one, made by putting other elements into a structure from the Materials Project or the Crystallography Open Database and relaxing it with the learned potential PET-OMat"}, "ground_state": {"method": "r²SCAN+rVV10", "program": "dft", "energy_above_hull_meV_per_atom": 0, "magnetic_order": "none"}, "notes_on_the_results": {"notes": ["Those differ slightly, which adds to the error of any difference between the runs, and can by itself fail a check.", "No polarisation or barrier is given. The reference is a non-polar structure halfway to the reversed crystal, but it has no gap, or one under 0.15 eV, in r²SCAN+rVV10 (whose gaps are usually too narrow). Each atom is taken straight to a nearby place of its kind in the reversed copy, so routes on which a group turns far, and most on which layers slide, aren't tried.", "The search went on to far references, which take a large shear, or a shift of over 1.2 Å for some atom or 0.56 Å as a root mean square. Their paths' values are printed only for comparison, since a real crystal may well not switch by so long a route.", "A far one, in space group C2/c, lies 342 meV per atom above the crystal. It gives no firm polarisation, since on the way to it the gap closes, or falls under 0.15 eV, in r²SCAN+rVV10 (whose gaps are usually too narrow). Followed across the little gap that is left, its path gives a polarisation of 18.6 μC/cm² along −c and a barrier of 342 meV per atom, which are too unsure to be given as values."]}, "run_times": {"this_property": ["r²SCAN+rVV10 relaxation, 4 runs (10 atoms): from 8 s (60 k-points, 5 steps) to 22 s (60 k-points, 9 steps) on 16 vCPUs (Intel Xeon), summing to 58 s.", "r²SCAN+rVV10 single point (10 atoms, 160 k-points): 16 s on 4 vCPUs (AMD EPYC).", "r²SCAN+rVV10 single point (10 atoms, 360 k-points): 15 s on 16 vCPUs (Intel Xeon).", "r²SCAN+rVV10 single point with band energies, 4 runs (10 atoms, 72 k-points): from 5 s (bands at 15 k-points) to 23 s (bands at 45 k-points) on 16 vCPUs, summing to 53 s.", "r²SCAN+rVV10 single point with Berry-phase polarisation, 9 runs (10 atoms, 196 k-points): 9 to 20 s each on 16 vCPUs, summing to 2.1 min.", "r²SCAN+rVV10 single point with Berry-phase polarisation (10 atoms, 196 k-points): 26 s on 4 vCPUs (AMD EPYC).", "r²SCAN+rVV10 single point with Berry-phase polarisation (10 atoms, 196 k-points): 95 s on 16 vCPUs (Intel Xeon).", "Together these used 95 vCPU-minutes."]}}